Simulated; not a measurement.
{"formula": "Mg6AlS8", "space_group": "Fm-3m", "property": "electric field gradients and quadrupole couplings", "method": {"name": "r²SCAN", "program": "dft", "known_error": "In our tests on 74 crystals, 83 quadrupole couplings of various elements lay typically 10% from the measured ones, and within 25% four times in five, though small ones can be far off."}, "notes": ["The gradients are for atoms at rest. Vzz is the tensor's principal value of largest size. A coupling is the size of eQVzz/h, for the isotope's tabulated quadrupole moment Q (Stone, IAEA, INDC(NDS)-0833, 2021). A site's number counts its element's sites in the structure's order."], "caution": "Some of these results are doubtful; see the notes after them.", "values": {"sites": {"Mg": {"Vzz_1e21_V_per_m2": -0.17, "asymmetry": 0.64, "Vzz_axis": "along ⟨110⟩", "isotope": "25Mg", "quadrupole_coupling_size_MHz": 0.809, "highest_NQR_line_MHz": 0.227}, "Al": {"Vzz_1e21_V_per_m2": 0.0}, "S1": {"Vzz_1e21_V_per_m2": 0.0}, "S2": {"Vzz_1e21_V_per_m2": 1.22, "asymmetry": 0.0, "isotope": "33S", "quadrupole_coupling_size_MHz": 2.05, "highest_NQR_line_MHz": 1.02}}}, "structure": {"cell": {"a": 10.326}, "sites": [["Mg", "24d", 0, 0.25, 0.25], ["Al", "4a", 0, 0, 0], ["S", "8c", 0.25, 0.25, 0.25], ["S", "24e", 0.2362, 0, 0]], "relaxed_in": "r²SCAN", "starting_structure": "a calculated one from the Alexandria database"}, "ground_state": {"method": "r²SCAN", "program": "dft", "energy_above_hull_meV_per_atom": 86, "magnetic_order": "none"}, "notes_on_the_results": {"notes": ["At S2, a coarser mesh of k-points may change the gradient by up to a quarter, or by 0.04 × 10²¹ V/m² where it is small.", "The remaining notes are on the crystal's structure and ground state.", "The ground state's Fermi level lies about 0.2 eV below a gap of about 3.5 eV, with 1 hole between them for every 15 atoms."]}, "run_times": {"this_property": ["r²SCAN single point with electric field gradients, 2 runs (15 atoms): 8 s (7×7×7 k-mesh) and 13 s (9×9×9 k-mesh) on 4 vCPUs (AMD EPYC)."]}}